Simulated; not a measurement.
{"property": "capture of carriers at a defect's level", "host": "silicon", "formula": "Si", "space_group": "Fd-3m", "defect": "Mn on a site of Si", "symbol": "Mn_Si", "level": "(+1/0)", "series": ["Capture at the levels of Mn_Si in silicon", "Capture at the (+1/0) level of Mn_Si in silicon, alone and with a neighbouring defect", "Capture at the (+1/0) level of defects on a site of Si in silicon", "Capture at the (+1/0) level of Mn on a group-IV site, in several hosts"], "method": "Every value is calculated by DFT, and not measured, in our plane-wave PAW DFT code. Each is under its method's name: the screened hybrid HSE06; DD-r²SCAN, which is r²SCAN with a share of 1/ε∞ = 0.089 of unscreened exact exchange; the middle-range hybrid HISS; or plain r²SCAN, whose gap is too narrow. The cell has 216 sites, on r²SCAN's lattice, with a shifted 2×2×2 k-mesh and smooth cutoffs centred on 360 eV (HSE06 and HISS) and 480 eV (DD-r²SCAN and r²SCAN). Each charge's start came from a search of many sites, shapes and spins in r²SCAN and HSE06. HSE06 relaxed those starts. To find two states that a downhill path joins, one charge's structure is then given the other charge and relaxed. Each method relaxed both states at those spins, and followed each along the line through the minima, with closed shells kept unpolarised. Lower electronic states were searched for at both minima's structures, and not at the other points. The points take a looser SCF tolerance than the default, which moved a test's energy by under 0.2 meV. Where the carrier leaves its orbital on the defect, the difference of the two curves is extended as a straight line. Levels have Kumagai and Oba's correction (Phys. Rev. B 89, 195205), and count from that method's own band edges. Cross-sections follow Alkauskas, Yan and Van de Walle (Phys. Rev. B 90, 075202), on each method's anharmonic curves. All take HSE06's electron–phonon coupling with the bands within 26 meV of the edge, uncorrected for the cell's charge, and a point charge's Sommerfeld factor at HSE06's harmonic mean mass. That analysis is by our own code. There is no spin–orbit coupling, dispersion term, vibrational entropy or narrowing of the gap by vibrations.", "lab_check": {"result": "This kind missed most of the marks that were set before it was compared with measurements. Only its levels passed. The figures are HSE06's, mostly for Si, Ge and GaN, and no gate oxide or silicon nitride was checked.", "levels": "Passed in HSE06 and DD-r²SCAN, and missed in the other two. 55 of 57 were found, and missed by 0.13 eV on average (10% of the gap), and by up to 0.67. DD-r²SCAN's missed by 0.13, HISS's by 0.18 and r²SCAN's by 0.28. Differences within a host missed by 0.14 eV, which is 90% of their mean size, though those over 0.2 eV had the right sign in 93% of pairs. The only three in oxides (Ga₂O₃ and ZnO) were all about 0.4 eV too shallow (34 to 71% of their depth). HSE06's gaps of GaN and AlN are 8% too narrow, and the other hybrids' 5 to 16% too wide. Oxides' gaps may be further off.", "relaxation_energies": "Missed. 20 were too large by 0.17 eV on average (53% of the measured mean), as an offset and not a factor, and the other hybrids' were larger still. In GaN about 0.07 eV of that comes from how the measured ones are defined. Changes within a host were good to 28%, and those over 0.1 eV had the right sign in 96% of pairs. Ten phonon energies were 37% too low, largely as they leave out the ions beyond the cell.", "light": "Missed. All 16 energies were too low, by 0.45 eV on average (17%; DD-r²SCAN's missed by 12% and HISS's by 11%) and by up to 1.3 in ZnO, though changes over 0.2 eV within a host all had the right sign. Ten widths in GaN were within 11% on average, but their order was unreliable.", "cross_sections": "Missed badly. 30 of 44 got a value. The 16 that release under three times their relaxation energy were off by a median factor of 10, and by up to 10⁵. The other 14 were off by a median factor of about 6,000, and by up to 10¹⁰ or more, nearly all too low, as were all 7 at attractive centres.", "barriers": "Missed. The cross-sections' own had a value for only 11, which missed by 0.02 eV on average, or as much as their size. Of the 16 classical barriers on the curves, 8 were under 0.1 eV, and the rest were 0.12 to 2.3 eV. So a high barrier or a small cross-section here doesn't show that the real capture is slow."}, "known_error": "A random sample, of 69 levels of 25 defects, was repeated in HSE06 in a cell about twice as large, at one k-point. In gaps over 2 eV the levels moved by 0.3% of the gap on average, the relaxation energies by 1.5% of their mean and the barriers by 5% of theirs. In narrower gaps those were 1.3%, 7% and 27%, the last mostly in a few cases. Cross-sections typically moved under twofold, but at worst by over 10⁵ (in Ge). By the later, fuller set of those repeats, about one in nine distances between the minima, and one in seven Huang–Rhys factors, moved by 10% or more. Searching 26 crossings in all coordinates changed their barriers by about 20% of their mean, and lowered 5 by over 0.1 eV. In a small cell, VASP's HSE06 repeated 172 sums of the two relaxation energies to 0.3% of their mean in the wider gaps, and to 0.5% in the narrower. In one more it ended in another electronic state, and was 55% higher. A barrier that rests on an extended curve is rough. Searching 47 defects again, with three times the random moves, found a state that was over 0.1 eV lower at 5 of their 154 stable charges (3%), all in oxides.", "definitions": "Q is the mass-weighted distance along the straight line from the higher charge's minimum (x = 0) to the lower's (x = 1). A charge's relaxation energy is its energy at the other's structure above its own minimum. Its phonon energy is from the cell's curvature along Q about that minimum, and its Huang–Rhys factor counts the phonons in its relaxation. A barrier on the curves is the least classical energy at which the two states meet, with the carrier at its band's edge. Tunnelling or a crossing off the line can make a real activation energy far lower, and a repulsive centre's field adds to it. Marcus's is (released − λ)²/4λ, for the mean relaxation energy λ, where the two are within twofold. A capture is inverted if it releases more than the final charge's relaxation energy. Light's energies are vertical ones, between the level and that band's edge. They're given where they lie in the gap and both charges keep the carrier on the defect, and don't show that it glows. A width is at half height, for a Gaussian. It takes one vibration along the line for all those in the cell, and so is narrower than they would give wherever soft and stiff ones both take part. A cross-section is for direct capture by many phonons alone, into one final structure, and is the coefficient over √(3kT/m), with the density-of-states mass. It leaves out capture through excited or hydrogen-like states, other vibrations, Auger capture and light, so a real one can be far larger. The carrier is taken to be in its band, though many oxides trap holes by themselves. A host's atom between the sites, with an empty site beside it, has sometimes just swung aside by about 1 Å, with its bonds whole. A small v is a vacancy.", "notes_with_values_in_HSE06_unless_they_name_another_method": ["Some of these results are doubtful; see the notes after them."], "band_gap_eV": {"HSE06": 1.14, "DD-r²SCAN": 1.15, "HISS": 1.42, "r²SCAN": 0.77}, "level_above_valence_band_eV": {"HSE06": 0.27, "DD-r²SCAN": 0.27, "HISS": 0.41, "r²SCAN": 0.14}, "distance_between_the_minima_u½Å": {"HSE06": 1.59, "DD-r²SCAN": 1.53, "HISS": 1.39, "r²SCAN": 1.39}, "longest_move_of_an_atom_Å": {"HSE06": 0.09, "DD-r²SCAN": 0.09, "HISS": 0.09, "r²SCAN": 0.08}, "states": [{"charge": 1, "net_spin_μB": 2, "structure_in_HSE06": "One Mn lies on a 4-fold site of Si, with 4 Si at 2.49 Å.", "relaxation_energy_eV": {"HSE06": 0.11, "DD-r²SCAN": 0.1, "HISS": 0.13, "r²SCAN": 0.08}, "phonon_energy_meV": {"HSE06": 19, "DD-r²SCAN": 19, "HISS": 24, "r²SCAN": 19}, "Huang_Rhys_factor": {"HSE06": 5.6, "DD-r²SCAN": 5.2, "HISS": 5.4, "r²SCAN": 4.2}}, {"charge": 0, "net_spin_μB": 3, "structure_in_HSE06": "One Mn lies on a 4-fold site of Si, with 4 Si at 2.46 Å.", "relaxation_energy_eV": {"HSE06": 0.1, "DD-r²SCAN": 0.1, "HISS": 0.12, "r²SCAN": 0.05}, "phonon_energy_meV": {"HSE06": 19, "DD-r²SCAN": 19, "HISS": 23, "r²SCAN": 17}, "Huang_Rhys_factor": {"HSE06": 5.6, "DD-r²SCAN": 5.3, "HISS": 5.3, "r²SCAN": 2.7}}], "electron_capture": {"reaction": "Mn_Si(+1) + e⁻ → Mn_Si(0)", "centre": "attractive", "energy_released_eV": {"HSE06": 0.87, "DD-r²SCAN": 0.88, "HISS": 1.01, "r²SCAN": 0.64}, "barrier_rests_on_an_extended_curve_in": "HSE06, DD-r²SCAN and HISS", "barrier_on_the_curves_eV": {"HSE06": 1.73, "DD-r²SCAN": 1.8, "HISS": 1.49, "r²SCAN": "not found, as the level stops moving"}, "Marcus's_barrier_eV": {"HSE06": 1.38, "DD-r²SCAN": 1.5, "HISS": 1.56, "r²SCAN": 1.32}, "emitted_light_eV": {"HSE06": 0.77, "DD-r²SCAN": 0.78, "HISS": 0.89, "r²SCAN": 0.59}, "its_width_at_0_K_eV": {"HSE06": 0.1, "DD-r²SCAN": 0.1, "r²SCAN": 0.03}, "absorbed_light_that_frees_the_carrier_eV": {"HSE06": 0.98, "DD-r²SCAN": 0.98, "HISS": 1.14, "r²SCAN": 0.72}, "doubts_on_the_cross_section": "In HSE06 the capture releases over three times its relaxation energy, where one vibration gives far too little, and other routes usually take over. An attractive centre often captures much faster through its hydrogen-like states.", "direct_multiphonon_cross_section_at_300_K_cm²": {"HSE06": "under 1e-24", "DD-r²SCAN": "under 1e-24", "HISS": "under 1e-24"}, "in_HSE06": {"coupling_eV_per_u½Å": 0.0043, "coupling_taken_at": "Mn_Si(0)", "Sommerfeld_factor_at_300_K": 7.4}}, "hole_capture": {"reaction": "Mn_Si(0) + h⁺ → Mn_Si(+1)", "centre": "neutral", "energy_released_eV": {"HSE06": 0.27, "DD-r²SCAN": 0.27, "HISS": 0.41, "r²SCAN": 0.14}, "barrier_rests_on_an_extended_curve_in": "HSE06, DD-r²SCAN, HISS and r²SCAN", "barrier_on_the_curves_eV": {"HSE06": 0.06, "DD-r²SCAN": 0.07, "HISS": 0.17, "r²SCAN": 0.01}, "Marcus's_barrier_eV": {"HSE06": 0.06, "DD-r²SCAN": 0.07, "HISS": 0.16, "r²SCAN": 0.02}, "emitted_light_eV": {"HSE06": 0.16, "DD-r²SCAN": 0.17, "HISS": 0.28, "r²SCAN": 0.06}, "its_width_at_0_K_eV": {"HSE06": 0.11, "DD-r²SCAN": 0.1, "HISS": 0.13}, "absorbed_light_that_frees_the_carrier_eV": {"HSE06": 0.37, "DD-r²SCAN": 0.37, "HISS": 0.53, "r²SCAN": 0.18}, "doubts_on_the_cross_section": "The coupling is that of one of several orbitals of nearly the same energy, so the carrier's own may differ.", "direct_multiphonon_cross_section_at_300_K_cm²": {"HSE06": 4.3e-15, "DD-r²SCAN": 2.9e-15, "HISS": 1.7e-16, "r²SCAN": 1.2e-14}, "its_range_among_the_hybrids_in_decades": 1.4, "in_HSE06": {"coupling_eV_per_u½Å": 0.018, "coupling_taken_at": "Mn_Si(+1)", "Sommerfeld_factor_at_300_K": 1.0, "coefficient_at_300_K_cm³_per_s": 6.6e-08, "cross_section_cm²": {"150 K": 2.2e-15, "450 K": 5.3e-15}, "its_activation_energy_near_300_K_eV": 0.02}}, "agreement_between_methods": {"the_level_lies": {"in the gap's lower half": "HSE06, DD-r²SCAN, HISS and r²SCAN"}, "the_lower_barrier_on_the_curves_is": {"the hole's": "HSE06, DD-r²SCAN and HISS"}, "the_electron's_capture_is": {"inverted": "HSE06, DD-r²SCAN, HISS and r²SCAN"}, "the_hole's_capture_is": {"inverted": "HSE06, DD-r²SCAN, HISS and r²SCAN"}, "range_of_λ_among_the_hybrids_as_percent_of_its_mean": 23}, "atoms_in_HSE06": {"orbital_that_takes_the_carrier": "By Löwdin's projections at x = 0.5 and one k-point, which can make like atoms differ, it has 19% on Si3 (mostly p), 12% on Si1 (mostly p), 11% on Si4 (mostly p), 8% on Mn1 (mostly p) and 6% on Si2 (mostly p), and 9% on the half of the atoms that is furthest from the defect.", "bonds_and_near_distances_that_change_most_Å_from_+1_to_0": ["Si1–Mn1 2.489 → 2.456", "Si2–Mn1 2.489 → 2.457", "Si3–Mn1 2.490 → 2.459", "Si4–Mn1 2.490 → 2.460", "Si5–Si1 2.348 → 2.370", "Si6–Si2 2.348 → 2.370"], "columns": "atom | place at x = 0, in Å from the defect's middle | move to x = 1, in Å | moments at x = 0 and 1, in μB", "nearest_atoms": ["Mn1 | 0.00 0.00 0.00 | 0.00 0.00 0.00 | 3.79 3.92", "Si1 | -1.44 -1.44 1.44 | 0.05 -0.05 -0.06 | -0.20 -0.11", "Si2 | 1.44 1.44 1.44 | -0.05 0.05 -0.06 | -0.20 -0.11", "Si3 | -1.44 1.44 -1.44 | 0.06 0.05 0.05 | -0.20 -0.12", "Si4 | 1.44 -1.44 -1.44 | -0.05 -0.05 0.05 | -0.20 -0.12", "Si5 | -2.74 0.02 2.74 | 0.05 -0.03 -0.05 | -0.02 -0.02", "Si6 | 2.74 -0.02 2.74 | -0.05 0.03 -0.05 | -0.02 -0.02"]}, "curves_in_HSE06": {"columns": "x | Q in u½Å | the cell's energy in eV above its own minimum, of Mn_Si(+1) | of Mn_Si(0). Brackets mark a point that the curve leaves out, as one charge's electrons are changing their state there or before it, and a dash one that wasn't obtained.", "points": ["-4.58 | -7.26 | 2.601 | –", "-3.39 | -5.38 | 1.405 | –", "-2.25 | -3.57 | 0.609 | –", "-1.12 | -1.77 | 0.146 | (0.270)", "0.00 | 0.00 | 0.000 | 0.104", "0.25 | 0.40 | 0.007 | 0.059", "0.50 | 0.79 | 0.028 | 0.026", "0.75 | 1.19 | 0.062 | 0.006", "1.00 | 1.59 | 0.109 | 0.000", "2.15 | 3.41 | (0.475) | 0.138", "3.41 | 5.41 | (1.050) | 0.593", "4.73 | 7.51 | – | 1.395", "6.13 | 9.72 | – | 2.600"]}, "host_crystal": {"primitive_cell_Å": ["0.0000 2.7221 -2.7221", "-2.7221 -2.7221 0.0000", "0.0000 2.7221 2.7221"], "supercell_matrix": [[-3, -6, -3], [-3, 0, 3], [-3, 0, -3]], "nearest_image_Å": 16.3, "means_over_directions_in_HSE06": {"optical_permittivity": 11.22, "static_permittivity": 11.2}, "masses_of_one_band_and_valley_in_HSE06": {"electron": {"density_of_states": 0.32, "harmonic_mean": 0.26}, "hole": {"density_of_states": 0.57, "harmonic_mean": 0.22}}}, "notes_on_the_results": {"notes_with_values_in_HSE06_unless_they_name_another_method": ["Mn_Si(+1) has opposed moments, and may be a broken-symmetry stand-in for its true spin state.", "Mn_Si(0) has opposed moments, and may be a broken-symmetry stand-in for its true spin state.", "In HISS the carrier changes its orbital on the defect between the minima. The curves keep to one orbital, so barriers beyond that change are less sure.", "In r²SCAN the level stops moving along the line before it reaches the conduction band. An excited state, which an extended curve may follow, or other motions could still take it there, so this doesn't show that electrons are captured slowly."]}, "run_times": ["HSE06 relaxation and search for lower electronic states in our DFT code, 3 runs (216 atoms): 37 to 85 s each on one H200.", "HSE06 in our DFT code: both charges' relaxations, the points of both curves, and the searches for lower electronic states (216 atoms): 354 s on one H200.", "HSE06 relaxation of the perfect supercell, and band edges in the primitive cell, in our DFT code (216 atoms): 15 s on one H200.", "HSE06 electron–phonon couplings with the band edges in our DFT code (216 atoms): 351 s on one H200.", "DD-r²SCAN in our DFT code: both charges' relaxations, the points of both curves, and the searches for lower electronic states (216 atoms): 673 s on one H200.", "DD-r²SCAN relaxation of the perfect supercell, and band edges in the primitive cell, in our DFT code (216 atoms): 21 s on one H100.", "HISS in our DFT code: both charges' relaxations, the points of both curves, and the searches for lower electronic states (216 atoms): 767 s on one H200.", "HISS relaxation of the perfect supercell, and band edges in the primitive cell, in our DFT code (216 atoms): 27 s on one H200.", "r²SCAN in our DFT code: both charges' relaxations, the points of both curves, and the searches for lower electronic states (216 atoms): 3,263 s on 32 vCPUs (AMD EPYC).", "r²SCAN relaxation of the perfect supercell, and band edges in the primitive cell, in our DFT code (216 atoms): 62 s on 32 vCPUs (AMD EPYC)."]}